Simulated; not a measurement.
{"formula": "NiTeO3", "space_group": "Pnma", "property": "relaxed structure and formation energy", "method": {"name": "r²SCAN+U (U = 2.4 eV on Ni)", "program": "our DFT code", "known_error": "On oxides and halides with a U in our tests, it missed measured formation enthalpies by 0.03 eV per atom and volumes by 1% on average. Its competing phases and elements may have used any of our builds. Put on one zero, their energies agreed within 0.13 meV per atom in nine of ten, but about one magnetic run in fifty ended in another state."}, "notes": ["A learned potential took the relaxation's first steps, and DFT finished it. No distortion of lower symmetry was looked for, except any that an order of spins or orbitals brings, so the crystal may be unstable against one.", "The values with spin–orbit coupling rest on a further run, with no atom moved and the spins started along c. All the others leave it out. In our tests on six compounds, our DFT code and VASP differed by 0.01 eV per atom on average in the coupling's effect on the formation energy.", "The hull is built from a list of measured and predicted phases of these elements, in the same method. Most of those were relaxed by a learned potential and then loosely by DFT, which in a few left the potential's cell as it was.", "The energies of the metals with a U, and of O₂, F₂ and Cl₂, each have a shift that is fitted to measured formation enthalpies.", "A label such as O1 counts that element's sites, in the structure's order.", "The formation energy is relative to Ni's fitted energy, trigonal Te and O₂'s fitted energy.", "The relaxed crystal is itself among the listed phases, one from the Materials Project.", "In our tests on oxides of divalent Mn or Ni, the gap in r²SCAN with a U was mostly too narrow, by up to 1.8 eV.", "r²SCAN+U can choose the wrong magnetic order, or give one to a crystal that really has none."], "caution": "Some of these results are doubtful; see the notes after them.", "structure": {"cell": {"a": 5.977, "b": 7.512, "c": 5.231}, "sites": [["Ni", "4a", 0, 0, 0], ["Te", "4c", 0.0146, 0.25, 0.4847], ["O", "4c", 0.4468, 0.25, 0.6587], ["O", "8d", 0.1805, 0.5634, 0.6413]], "relaxed_in": "r²SCAN+U (U = 2.4 eV on Ni)", "before_relaxation": {"source": "a calculated one from the Materials Project", "space_group": "Pnma", "cell": {"a": 5.999, "b": 7.582, "c": 5.267}, "sites": [["Ni", "4a", 0, 0, 0], ["Te", "4c", 0.0145, 0.25, 0.4852], ["O", "4c", 0.4391, 0.25, 0.6573], ["O", "8d", 0.1829, 0.5642, 0.645]]}}, "values": {"formation_energy_eV_per_atom": -1.182, "energy_above_hull_meV_per_atom": 44, "band_gap_eV": 2.89, "gap_is_direct": false, "least_direct_gap_eV": 2.93, "density_g_per_cm3": 6.63, "volume_Å3_per_atom": 11.74, "magnetic_order": "antiferromagnetic", "kind_of_order_is_decided_in_this_method": true, "net_moment_μB_per_formula_unit": 0.0, "formation_energy_with_spin_orbit_eV_per_atom": -1.171, "band_gap_with_spin_orbit_eV": 2.86, "dimensions_of_bonding": 3, "is_polar": false, "nearest_neighbours_Å": {"Te–O": 1.91, "Ni–O": 2.08}, "neighbours": {"Ni": "6 O (2 at 2.08, 2 at 2.10 and 2 at 2.22 Å) [NiO₆ octahedron, angles 85 to 95°]", "Te": "3 O (1 at 1.91 and 2 at 1.94 Å) [TeO₃ trigonal pyramid]", "O1": "1 Te at 1.91 Å and 2 Ni at 2.08 Å", "O2": "1 Te at 1.94 Å and 2 Ni at 2.10 and 2.22 Å"}, "shortest_distances_of_other_pairs_Å": {"Ni–Ni": 3.76}, "lowest_mixture_of_other_formulas": [{"formula": "Ni2Te3O8", "space_group": "C2/c", "share_of_atoms": 0.867, "formation_energy_eV_per_atom": -1.225, "structure_is_from": "the Materials Project"}, {"formula": "NiO", "space_group": "Fm-3m", "share_of_atoms": 0.133, "formation_energy_eV_per_atom": -1.234, "structure_is_from": "the Materials Project"}], "energy_above_that_mixture_meV_per_atom": 44}, "notes_on_the_results": {"notes": ["Through its 6 O, Ni shares corners with 6 Ni (Ni–O–Ni 129 to 134°) and 6 Te. Through its 3 O, Te shares corners with 6 Ni.", "Learned potentials relaxed some other structures of this formula and put them higher, and DFT didn't calculate them, so one may still be lower.", "Occupations of the d shells' natural orbitals, out of 1 for each spin, with U = 2.4 eV on Ni: Ni, majority 1.00 × 3, 0.99 × 2 and minority 1.00 × 2, 0.99, 0.15, 0.13.", "The band gap is indirect, from a point near k = (0, 0.08, 0.17) to a point near k = (0.14, 0.5, 0.5). The least direct gap lies at a point near k = (0, 0.14, 0.09). Here k is in the reciprocal axes of the conventional cell."]}, "run_times": {"relaxation_and_ground_state": ["The learned potential PET-OMat, first guess at the structure, which DFT may not use (20 atoms): 8 s on 4 vCPUs (AMD EPYC).", "Our DFT code, r²SCAN+U single point, 23 runs: from 10 s (20 atoms, 24 k-points, light settings) to 1.9 min (40 atoms, 16 k-points, spin-polarised, light settings) on 4 vCPUs, summing to 13 min.", "Our DFT code, r²SCAN+U relaxation (20 atoms, 54 k-points, spin-polarised, 9 steps): 38 s on 4 vCPUs (Intel Xeon 6975P-C).", "Our DFT code, r²SCAN+U single point with band energies, 3 runs (20 atoms, 160 k-points, spin-polarised): from 19 s (bands at 54 k-points) to 35 s (bands at 40 k-points) on 16 vCPUs, summing to 79 s.", "Our DFT code, r²SCAN+U single point with band energies (20 atoms, 24 k-points, bands at 20 k-points, spin-polarised): 30 s on 4 vCPUs (AMD EPYC).", "Our DFT code, r²SCAN+U+SOC single point with band energies (20 atoms, 24 k-points, bands at 20 k-points): 7.0 min on 4 vCPUs (Intel Xeon 6975P-C).", "Together these used 1.8 vCPU-hours."]}}